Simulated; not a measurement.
{"formula": "Sr2FeGaO5", "space_group": "Cmc2_1", "property": "piezoelectric response", "method": {"name": "r²SCAN+U (U = 2.5 eV on Fe), from the Berry phases and stresses of strained cells, the Born charges and the vibrations at Γ, at 0 K, with those charges from Berry phases, and with the electronic permittivity in HSE06, in its magnetic order and averaged over that order's domains", "program": "dft", "known_error": "In our tests of r²SCAN on three crystals like wurtzite, d₃₃ was 2 to 20% from the measured one, and a soft crystal's coefficients, or those whose electrons' and atoms' parts largely cancel, can be much further off; none of those tests was on a magnet."}, "notes": ["Perturbation theory here doesn't take r²SCAN with spin, so the electronic permittivity, on which k² and g rest in part, is HSE06's. In our tests HSE06's electronic permittivity was 5% below the measured one in MnO, and 7 to 25% below PBEsol+U's in four oxides.", "The coefficients are the independent ones of one structural domain, in Voigt's notation, with x along a and y in the plane of a and b. e is for a held strain, and d for a free crystal. Both change sign in the inverted crystal.", "The remaining notes are on the crystal's structure and ground state.", "In our tests on oxides, the gap in r²SCAN with a U missed measured ones by 0.5 eV on average, and was about as often too wide as too narrow.", "r²SCAN+U can choose the wrong magnetic order, or give one to a crystal that really has none."], "values": {"largest_longitudinal_e_C_per_m2": 0.54, "largest_longitudinal_d_pC_per_N": 3.6, "largest_shear_d_pC_per_N": 5.5, "size_of_hydrostatic_d_pC_per_N": 3.1, "largest_longitudinal_g_mV_m_per_N": 29.9, "largest_thickness_coupling_k2_percent": 1.8, "largest_shear_thickness_coupling_k2_percent": 1.6, "largest_clamped_film_e31f_C_per_m2": 0.53, "largest_harvesting_figure_GPa": 2.4, "e_C_per_m2": {"e15": -0.01, "e24": 0.15, "e31": -0.31, "e32": 0.42, "e33": 0.54}, "d_pC_per_N": {"d15": -0.1, "d24": 2.4, "d31": -3.0, "d32": 2.5, "d33": 3.6}, "elastic_constants_GPa": {"C11": 234, "C12": 75.0, "C13": 55.1, "C22": 128, "C23": 88.8, "C33": 135, "C44": 61.9, "C55": 58.1, "C66": 68.1}}, "structure": {"cell": {"a": 3.233, "b": 14.272, "c": 10.26}, "sites": [["Sr", "4a", 0, 0.1103, 0], ["Sr", "4a", 0, 0.1336, 0.3745], ["Fe", "4a", 0, 0.2206, 0.6579], ["Ga", "4a", 0, 0.4431, 0.2305], ["O", "4a", 0, 0.0518, 0.6397], ["O", "4a", 0, 0.2866, 0.0359], ["O", "4a", 0, 0.3159, 0.29], ["O", "4a", 0, 0.3504, 0.6803], ["O", "4a", 0, 0.4995, 0.8883]], "relaxed_in": "r²SCAN+U (U = 2.5 eV on Fe)", "starting_structure": "a calculated one from the Alexandria database"}, "ground_state": {"method": "r²SCAN+U", "program": "dft", "energy_above_hull_meV_per_atom": 74, "magnetic_order": "antiferromagnetic"}, "notes_on_the_results": {"notes": ["The longitudinal e is largest in size along c, at +0.54 C/m². Of that, −0.04 comes from the electrons with the atoms held, and +0.58 from the atoms' shifts, to which the vibration at 196 cm⁻¹ (45% O, 23% Sr and 22% Fe, by kinetic energy) gives +0.34.", "A plate's most nearly longitudinal thickness vibration has a coupling k² of up to 1.8%, with the plate's normal along c. Along it, the static permittivity with the cell held is 13.1, and the stiffness against stretching is 135 GPa. A shear thickness vibration's k² is up to 1.6%, with the normal along (x, y, z) = (0.48, 0.00, 0.87). Its motion is along (x, y, z) = (0.77, 0.00, −0.64), with an e of 0.37 C/m² in size and a stiffness at zero field of 59.3 GPa. The static permittivity along that normal is 15.7.", "In a film that its substrate holds in the plane, the transverse coefficient e₃₁,f, which is the charge on its faces for a stretch in the plane, is up to 0.53 C/m² in size, with the film's normal along c. With that normal, e₃₁,f is −0.53 C/m² for a stretch along (x, y, z) = (1.00, 0.00, 0.00), against +0.06 for one across that. Of the −0.53, +0.21 comes from the electrons with the atoms held, and −0.74 from the atoms' shifts. The harvesting figure e₃₁,f²/ε is up to 2.4 GPa, with the normal along c, where the film's relative permittivity is 13.3.", "In size, the largest longitudinal d is 3.6 pC/N, along c. The largest voltage coefficient g of a plate with electrodes on its faces, which is d over the free crystal's permittivity, both along its normal, is 29.9 mV m/N, along c. The largest shear coefficient of any cut is 5.5 pC/N in size, with the field along c, and the shear in the plane normal to the field. The hydrostatic coefficient, which is the polarisation that an equal pressure on all sides gives, is 3.1 pC/N in size. For a field along the polar axis, in whichever sense gives the larger result, the least of the three principal strain coefficients is −3.0 pC/N.", "For comparison, the crystal was relaxed again and calculated wholly in PBEsol, with a U of 3.5 eV on Fe. Its volume there is 1.7% smaller. Its gap on the k-mesh is then 2.04 eV. That gives a largest longitudinal e of 0.54 C/m² and d of 3.7 pC/N. That relaxation, and any run in PBEsol with phonons or Berry phases, count in this record's times, but not in its values."]}, "run_times": {"this_property": ["r²SCAN+U finite-difference Γ-point phonons with their ground state (36 atoms, 40 k-points, spin-polarised): 37 min on 16 vCPUs (Intel Xeon).", "r²SCAN+U single point with Berry-phase polarisation, 64 runs (36 atoms, spin-polarised): from 14 s (48 k-points) to 1.9 min (60 k-points) on 16 vCPUs, summing to 51 min.", "HSE06 single point (36 atoms, 12 k-points, spin-polarised): 86 s on 16 vCPUs (Intel Xeon).", "HSE06 DFPT permittivity and Born charges with their ground state (36 atoms, 12 k-points, further k-points of its own for the field's response, spin-polarised): 5.5 min on 32 vCPUs (AMD EPYC).", "PBEsol+U single point (36 atoms, 24 k-points, spin-polarised): 28 s on 4 vCPUs (AMD EPYC).", "PBEsol+U single point (36 atoms, 90 k-points, spin-polarised): 32 s on 16 vCPUs (AMD EPYC).", "PBEsol+U relaxation (36 atoms, 24 k-points, spin-polarised, 7 steps): 29 s on 16 vCPUs (AMD EPYC).", "PBEsol+U single point with band energies, 2 runs (36 atoms, 90 k-points, spin-polarised): 59 s (bands at 31 k-points) and 84 s (bands at 79 k-points) on 16 vCPUs (AMD EPYC).", "PBEsol+U DFPT Γ-point phonons, permittivity and Born charges with their ground state (36 atoms, 40 k-points, further k-points of its own for the field's response, spin-polarised): 9.5 min on 16 vCPUs (Intel Xeon).", "PBEsol+U single point with Berry-phase polarisation, 9 runs (36 atoms, 48 k-points, spin-polarised): 12 to 43 s each on 16 vCPUs, summing to 3.9 min.", "Together these used 31 vCPU-hours."]}}